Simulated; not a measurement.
{"formula": "Pb4Bi2Te2Se5", "space_group": "R-3m", "property": "relaxed structure and formation energy", "method": {"name": "r²SCAN+rVV10", "program": "dft", "known_error": "On layered crystals in our tests, it missed measured formation enthalpies by 0.08 eV per atom and volumes by 1.9% on average. Its competing phases and elements may have used any of our builds. Put on one zero, their energies agreed within 0.13 meV per atom in nine of ten, but about one magnetic run in fifty ended in another state."}, "notes": ["A learned potential took the relaxation's first steps, and DFT finished it. No distortion of lower symmetry was looked for, except any that an order of spins or orbitals brings, so the crystal may be unstable against one.", "The values with spin–orbit coupling rest on a further run, with no atom moved. All the others leave it out. In our tests on four compounds of Pb, formation energies lay 0.12 eV per atom below measured enthalpies on average without the coupling, and 0.03 below with it.", "The hull is built from a list of measured and predicted phases of these elements, in the same method. Most of those were relaxed by a learned potential and then loosely by DFT, which in a few left the potential's cell as it was.", "Without spin–orbit coupling, which lowers free atoms of Tl, Pb, Bi and Po, the cohesive energy is too high.", "A label such as Pb1 counts that element's sites, in the structure's order.", "Our list of phases has no other structure of this formula, so none was compared.", "Its two gaps alone don't show whether spin–orbit coupling has inverted the bands.", "Without spin–orbit coupling, the gap in r²SCAN+rVV10 of a compound of Pb, Bi or Po can be far wider than the real one, as it is in PbTe and Bi₂Te₃.", "With spin–orbit coupling a gap in r²SCAN+rVV10 is usually too narrow, unless the bands are inverted, so it needn't be nearer the real one than the gap without."], "caution": "Some of these results are doubtful; see the notes after them.", "values": {"formation_energy_eV_per_atom": -0.545, "energy_above_hull_meV_per_atom": 0, "cohesive_energy_eV_per_atom": 3.32, "band_gap_eV": 0.58, "gap_is_direct": true, "least_direct_gap_eV": 0.58, "density_g_per_cm3": 7.93, "volume_Å3_per_atom": 30.54, "magnetic_order": "none", "formation_energy_with_spin_orbit_eV_per_atom": -0.447, "band_gap_with_spin_orbit_eV": 0.07, "least_direct_gap_with_spin_orbit_eV": 0.07, "dimensions_of_bonding": 2, "is_polar": false, "nearest_neighbours_Å": {"Bi–Te": 3.04, "Pb–Se": 3.06}, "neighbours": {"Pb1 and Pb2": "6 Se at 3.06 to 3.07 Å [PbSe₆ octahedron]", "Bi": "3 Te at 3.04 Å and 3 Se at 3.11 Å [BiTe₃Se₃ octahedron]", "Te": "3 Bi at 3.04 Å", "Se1 and Se3": "6 Pb at 3.07 Å", "Se2": "3 Pb at 3.06 Å and 3 Bi at 3.11 Å"}, "lowest_mixture_of_other_formulas": [{"formula": "Pb2Bi2Te2Se3", "space_group": "P-3m1", "share_of_atoms": 0.692, "formation_energy_eV_per_atom": -0.49, "structure_is_by_analogy": true}, {"formula": "PbSe", "space_group": "Fm-3m", "share_of_atoms": 0.308, "formation_energy_eV_per_atom": -0.669, "structure_is_from": "the Materials Project"}], "energy_above_that_mixture_meV_per_atom": 0}, "structure": {"cell": {"a": 4.326, "c": 73.503}, "sites": [["Pb", "6c", 0, 0, 0.0728], ["Pb", "6c", 0, 0, 0.3091], ["Bi", "6c", 0, 0, 0.4553], ["Te", "6c", 0, 0, 0.1456], ["Se", "3a", 0, 0, 0], ["Se", "6c", 0, 0, 0.2365], ["Se", "6c", 0, 0, 0.3818]], "relaxed_in": "r²SCAN+rVV10", "before_relaxation": {"source": "a guess, made by putting other elements into another crystal's structure, and relaxing or resizing it with learned potentials", "space_group": "R-3m", "cell": {"a": 4.362, "c": 74.536}, "sites": [["Pb", "6c", 0, 0, 0.0723], ["Pb", "6c", 0, 0, 0.3092], ["Bi", "6c", 0, 0, 0.4543], ["Te", "6c", 0, 0, 0.1442], ["Se", "3a", 0, 0, 0], ["Se", "6c", 0, 0, 0.2374], ["Se", "6c", 0, 0, 0.3812]]}}, "notes_on_the_results": {"notes": ["With a gap as narrow as this crystal's, r²SCAN+rVV10 can put the wrong valley lowest, as it does in Ge.", "Through its 6 Se, Pb1 shares edges with 9 Pb and 3 Bi, and corners with 3 Pb (Pb–Se–Pb 180°) and 3 Bi. Through its 6 Se, Pb2 shares edges with 12 Pb, and corners with 6 Pb (Pb–Se–Pb 180°). Through its 3 Te and 3 Se, Bi shares edges with 3 Pb and 6 Bi, and corners with 3 Pb.", "The strongest bonds, judged by their lengths, form layers, and the shortest contact between those is Te–Te at 3.98 Å.", "The formation energy is relative to fcc Pb, rhombohedral Bi, trigonal Te and trigonal Se.", "No moments survive from a start with parallel spins.", "The band gap is direct, at Γ."]}, "run_times": {"relaxation_and_ground_state": ["The learned potential PET-MAD, first guess at the structure, which DFT may not use (13 atoms): 10 s on 4 vCPUs (AMD EPYC).", "r²SCAN+rVV10 single point, 2 runs (13 atoms, 49 k-points): 11 s and 24 s (spin-polarised) on 4 vCPUs (Intel Xeon).", "r²SCAN+rVV10 relaxation, 2 runs (13 atoms): 5 s (49 k-points, 6 steps) and 6 s (121 k-points, 5 steps) on 16 vCPUs (AMD EPYC).", "r²SCAN+rVV10 single point with band energies (13 atoms, 49 k-points, bands at 58 k-points): 6 s on 16 vCPUs (AMD EPYC).", "r²SCAN+rVV10 single point with band energies (13 atoms, 49 k-points, bands at 16 k-points): 22 s on 4 vCPUs (Intel Xeon).", "r²SCAN+rVV10+SOC single point with band energies, 2 runs (13 atoms, 49 k-points): 18 s (bands at 10 k-points) and 23 s (with a search for the band edges over many further k-points) on 16 vCPUs (Intel Xeon).", "Together these used 20 vCPU-minutes."]}}